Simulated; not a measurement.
{"formula": "Pb2CrF6", "space_group": "P-1", "property": "band gap", "method": {"name": "HSE06, without phonons or spin–orbit coupling, but for the values that name the coupling", "program": "dft", "known_error": "In our tests on 44 magnetic insulators of 3d metals, HSE06 missed the measured gap, mostly an edge of absorption, by 0.7 eV on average, and was usually too wide."}, "notes": ["Whether the gap is direct is judged in the zone of the magnetic cell, which is twice as large as the crystal's primitive cell and folds its bands.", "Excitations within a partly filled d shell can absorb light far below this gap.", "That is with the moments along c, and is only an estimate, since a magnet's band edges may be other states in the two methods.", "The remaining notes are on the crystal's structure and ground state.", "r²SCAN+U can choose the wrong magnetic order, or give one to a crystal that really has none."], "values": {"band_gap_eV": 3.76, "gap_type": "indirect", "least_direct_gap_eV": 3.79, "band_gap_with_spin_orbit_eV": 3.44, "sizes_of_the_largest_moments_within_atomic_spheres_μB": {"Cr": 3.1}}, "structure": {"cell": {"a": 4.022, "b": 5.876, "c": 6.197, "alpha": 116.44, "beta": 91.97, "gamma": 90.02}, "sites": [["Pb", "2i", 0.2633, 0.3339, 0.6615], ["Cr", "1a", 0, 0, 0], ["F", "2i", 0.2149, 0.3369, 0.0975], ["F", "2i", 0.2255, 0.9383, 0.2601], ["F", "2i", 0.2458, 0.7, 0.5861]], "relaxed_in": "r²SCAN+U (U = 1 eV on Cr)", "starting_structure": "a calculated one from the Alexandria database"}, "ground_state": {"method": "r²SCAN+U", "program": "dft", "energy_above_hull_meV_per_atom": 55, "band_gap_eV": 2.6, "band_gap_with_spin_orbit_eV": 2.28, "magnetic_order": "antiferromagnetic"}, "notes_on_the_results": {"notes": ["The gap with spin–orbit coupling is HSE06's, less the 0.32 eV that the coupling takes from the gap in r²SCAN+U on this structure."]}, "run_times": {"this_property": ["HSE06 single point with band energies (18 atoms, 36 k-points, bands at 8 k-points, spin-polarised): 82 s on 16 vCPUs (Intel Xeon)."]}}